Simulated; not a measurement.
{"formula": "Mn2Ga2Si", "space_group": "P-3m1", "property": "optical response and colour of a metal", "method": {"name": "r²SCAN", "program": "dft", "known_error": "In our tests on 21 metals, its reflectance near 633 nm missed the measured one by 4 percentage points in the median, but by 19 to 28 in copper, TiN and AuAl₂, and in an earlier test by 38 in VN."}, "notes": ["The spectrum is that of independent particles, without local fields or spin–orbit coupling. The free electrons' damping isn't calculated, but taken as 0.1 eV. The transitions between bands are smeared by 0.1 eV, and their lifetimes, which would smooth peaks and dips, are left out.", "A reflectance is a flat surface's at normal incidence, and the colour is that of its mirror reflection in daylight. They and ε are means over polarisations. The film is free-standing and has that mean ε, and the sunlight is AM1.5G. The sphere is far smaller than the wavelength, and a value for a range is a mean over photon energy.", "These are the figures of the magnetic order that is given, and can change much with that order. The plasma energy and colour can be far off if the moments are false.", "The lowest plasmon is taken as the first energy at which ε₁ rises through zero with an ε₂ under 2, or under 5 if that zero is sharp. The strongest peak of energy loss can lie far higher. Over 8 eV ε₁ often grazes zero, so the plasmon can be many eV wide, and another zero could have counted. Its energy hasn't been tested against measurement.", "The remaining notes are on the crystal's structure and ground state.", "r²SCAN can give a metal moments that are too large, or that the real one lacks, and can choose the wrong order."], "caution": "The crystal's structure or ground state is in some doubt; see the notes after the results.", "values": {"unscreened_plasma_energy_of_free_electrons_eV": 4.48, "least_unscreened_plasma_energy_over_polarisations_eV": 3.6, "polarisation_of_plasmon_and_onset": "across c", "lowest_plasmon_eV": 18.09, "interband_onset_eV": null, "reflectance_percent": {"450 nm": 49, "550 nm": 48, "633 nm": 51, "650 nm": 51}, "permittivity_at_633_nm": {"ε1": 2.0, "ε2": 18}, "interband_ε2": {"0.5 eV": 43, "0.75 eV": 28, "1 eV": 16, "1.25 eV": 18, "1.5 eV": 22, "2 eV": 18, "3 eV": 12, "5 eV": 12}, "colour_CIELAB": {"L*": 75, "a*": 1, "b*": 0, "C*": 2}, "sunlight_absorbed_by_an_opaque_piece_percent": 46, "daylight_through_a_10_nm_film_percent": 26, "width_of_hyperbolic_range_eV": 0.0, "absorption_of_a_small_sphere_in_water_um2_per_um3": {"400 to 700 nm": 16, "700 to 1350 nm": 6.1}, "mean_interband_ε2_from_800_to_2500_nm": 23}, "structure": {"cell": {"a": 4.054, "c": 5.07}, "sites": [["Mn", "2d", "1/3", "2/3", 0.1148], ["Ga", "2d", "1/3", "2/3", 0.6197], ["Si", "1a", 0, 0, 0]], "relaxed_in": "r²SCAN", "starting_structure": "a guess, made by putting other elements into a known structure and scaling its cell"}, "ground_state": {"method": "r²SCAN", "program": "dft", "energy_above_hull_meV_per_atom": 112, "magnetic_order": "ferromagnetic", "kind_of_order_is_decided_in_this_method": false}, "notes_on_the_results": {"notes": ["The free electrons' plasma energy is 4.48 eV (4.9 across c and 3.6 along c). The plasmon is given for light polarised across c, where the crystal conducts best. That polarisation's ε₁ first rises through zero at 1.24 eV, but with an ε₂ of 15 that is too damped to count as a plasmon. The lowest zero that is sharp, or has little loss, is the plasmon at 18.09 eV.", "Up to 8 eV, the mean ε₂ of the transitions between bands has local peaks of 23 at 1.6 eV and 13 at 4.7 eV. For light polarised across c, the ε₂ of the transitions between bands is already over 1 at 0.3 eV, the lowest energy that is looked at, so no onset is given. A clear window, in which it stays under 1 just above the plasmon, is looked for only where the plasmon lies under 5 eV.", "At 633 nm, depending on the polarisation, it reflects 49% across c and 53% along c, a contrast of 4 points.", "The absorption of a small sphere of it in water has no strong, clear peak between 0.5 and 5 eV, but rises to 39 μm² per μm³ by 5 eV. The sphere's plasmon needs ε₁ near −3.5 and a small ε₂.", "From 0.78 eV to 1.24 eV, ε₁ is negative for one polarisation and positive for another, and that is the widest of several such stretches. But to count as hyperbolic it has to be larger in size than ε₂ in both, and no such range is 0.05 eV wide. Within that stretch it comes nearest at 1.05 eV, where ε is −11 + 16i across c and 13 + 19i along c.", "The remaining notes are on the crystal's structure and ground state.", "The magnetic order is undecided, since the lowest states are too close to rank with confidence."]}, "run_times": {"this_property": ["r²SCAN single point with independent-particle optics (5 atoms, 1,152 k-points, 33 empty bands, spin-polarised): 7.4 min on 4 vCPUs (AMD EPYC)."]}}